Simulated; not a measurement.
{"formula": "Ta2Nb5W5", "space_group": "C2/m", "property": "electric field gradients and quadrupole couplings", "method": {"name": "r²SCAN", "program": "dft", "known_error": "In our tests on 74 crystals, 83 quadrupole couplings of various elements lay typically 10% from the measured ones, and within 25% four times in five, though small ones can be far off."}, "notes": ["The gradients are for atoms at rest. Vzz is the tensor's principal value of largest size. A coupling is the size of eQVzz/h, for the isotope's tabulated quadrupole moment Q (Stone, IAEA, INDC(NDS)-0833, 2021). A site's number counts its element's sites in the structure's order.", "Spin–orbit coupling is left out, which can move the gradients at and beside Ta and W. In our tests it moved some heavy elements' by next to nothing, and Bi's in Bi₂Se₃ by over half.", "We haven't compared a gradient at W1 and W2 with measurement, so the known error doesn't cover it."], "caution": "Some of these results are doubtful; see the notes after them.", "structure": {"cell": {"a": 13.693, "b": 3.223, "c": 10.326, "beta": 116.35}, "sites": [["Ta", "4i", 0.4132, 0, 0.7508], ["Nb", "2a", 0, 0, 0], ["Nb", "4i", 0.085, 0, 0.7506], ["Nb", "4i", 0.1652, 0, 0.5042], ["W", "2d", 0, 0.5, 0.5], ["W", "4i", 0.2492, 0, 0.2441], ["W", "4i", 0.3297, 0, 0.9966]], "relaxed_in": "r²SCAN", "starting_structure": "a calculated one from the Alexandria database"}, "values": {"sites": {"Ta": {"Vzz_1e21_V_per_m2": 6.47, "asymmetry": 0.02, "isotope": "181Ta", "quadrupole_coupling_size_MHz": 496, "highest_NQR_line_MHz": 106}, "Nb1": {"Vzz_1e21_V_per_m2": 3.32, "asymmetry": 0.74, "Vzz_axis": "at 36° to its shortest bond (to Ta)", "isotope": "93Nb", "quadrupole_coupling_size_MHz": 25.7, "highest_NQR_line_MHz": 4.08}, "Nb2": {"Vzz_1e21_V_per_m2": -1.77, "asymmetry": 0.39, "Vzz_axis": "at 88° to its shortest bond (to W)", "isotope": "93Nb", "quadrupole_coupling_size_MHz": 13.7, "highest_NQR_line_MHz": 2.26}, "Nb3": {"Vzz_1e21_V_per_m2": -1.74, "asymmetry": 0.48, "Vzz_axis": "at 74° to its shortest bond (to W)", "isotope": "93Nb", "quadrupole_coupling_size_MHz": 13.4, "highest_NQR_line_MHz": 2.2}, "W1": {"Vzz_1e21_V_per_m2": 4.9, "asymmetry": 0.32}, "W2": {"Vzz_1e21_V_per_m2": 3.85, "asymmetry": 0.96}, "W3": {"Vzz_1e21_V_per_m2": null}}}, "ground_state": {"method": "r²SCAN", "program": "dft", "energy_above_hull_meV_per_atom": 33, "magnetic_order": "none"}, "notes_on_the_results": {"notes": ["In 10²¹ V/m², Vzz comes out as −1.22 (asymmetry 0.91) at W3. That isn't given as a value, since it changes much with the k-points.", "At Nb1, a coarser mesh of k-points changes the gradient by 8%.", "At Nb2, a coarser mesh of k-points changes the gradient by 12%.", "At Nb3, a coarser mesh of k-points changes the gradient by 15%.", "By Löwdin's projections, Nb1's d orbitals hold 4.40 electrons, and dxy + dx²−y² − (dxz + dyz)/2 − dz² is −0.05, with z along the axis of Vzz; Nb2's d orbitals hold 4.37 electrons, and dxy + dx²−y² − (dxz + dyz)/2 − dz² is +0.04, with z along the axis of Vzz; Nb3's d orbitals hold 4.38 electrons, and dxy + dx²−y² − (dxz + dyz)/2 − dz² is +0.02, with z along the axis of Vzz. These counts move charge from anions to cations, so they compare only between sites with like neighbours, and to about 0.03 electron. A positive imbalance makes Vzz more positive, but uneven p orbitals, which aren't counted, often outweigh it.", "At Ta, W1 and W2, a coarser mesh of k-points may change the gradient by up to a quarter, or by 0.04 × 10²¹ V/m² where it is small.", "Where the asymmetry is near 1, Vzz's sign and axis say little."]}, "run_times": {"this_property": ["r²SCAN single point with electric field gradients, 2 runs (12 atoms): 14 s (450 k-points) and 23 s (960 k-points) on 16 vCPUs (AMD EPYC).", "r²SCAN single point (12 atoms, 450 k-points): 24 s on 16 vCPUs (AMD EPYC).", "Together these used 16 vCPU-minutes."]}}